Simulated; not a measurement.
{"formula": "MnIr3", "space_group": "I4/mmm", "property": "Mössbauer parameters", "of": {"nucleus": "193Ir"}, "method": {"name": "r²SCAN", "program": "dft", "known_error": "These runs use the DFT code's usual PAW data, as the ground state did."}, "notes": ["The hyperfine field rests on the calculated magnetic order, leaves out its orbital and dipolar parts, which can be as large, and isn't given as a value. It has hardly been tested at this nucleus, and may be several times off.", "Spin–orbit coupling is left out, which can move the gradients at and beside Ir. In our tests it moved some heavy elements' by next to nothing, and Bi's in Bi₂Se₃ by over half.", "The gradients are those of the magnetic state, whose order, uneven filling of the orbitals or slight distortion can give a site a gradient or an asymmetry that the structure's symmetry forbids.", "The remaining notes are on the crystal's structure and ground state.", "r²SCAN can give a metal moments that are too large, or that the real one lacks, and can choose the wrong order."], "caution": "Some of these results are doubtful; see the notes after them.", "values": {"sites": {"Ir1": {"isomer_shift_mm_per_s": 0.45, "quadrupole_splitting_mm_per_s": 0.46, "Vzz_1e21_V_per_m2": 3.0, "asymmetry": 0.07, "Vzz_axis": "at right angles to c", "contact_hyperfine_field_T": null}, "Ir2": {"isomer_shift_mm_per_s": 0.44, "quadrupole_splitting_mm_per_s": 0.82, "Vzz_1e21_V_per_m2": 5.29, "asymmetry": 0, "Vzz_axis": "along c", "contact_hyperfine_field_T": null}, "Ir3": {"isomer_shift_mm_per_s": 0.39, "quadrupole_splitting_mm_per_s": -1.18, "Vzz_1e21_V_per_m2": -7.64, "asymmetry": 0, "Vzz_axis": "along c", "contact_hyperfine_field_T": null}}, "mean_isomer_shift_mm_per_s": 0.43}, "structure": {"cell": {"a": 3.809, "c": 15.359}, "sites": [["Mn", "4e", 0, 0, 0.1237], ["Ir", "4c", 0, 0.5, 0], ["Ir", "4d", 0, 0.5, 0.25], ["Ir", "4e", 0, 0, 0.3744]], "relaxed_in": "r²SCAN", "starting_structure": "a calculated one from the Alexandria database"}, "ground_state": {"method": "r²SCAN", "program": "dft", "energy_above_hull_meV_per_atom": 12, "magnetic_order": "antiferromagnetic"}, "notes_on_the_results": {"notes": ["The parameters are for atoms at rest. Velocities are for the γ ray of 73 keV. The splitting has the sign of eQVzz, for the ground level's tabulated quadrupole moment Q of +751 mb (Stone, IAEA, INDC(NDS)-0833, 2021). A site's number counts its element's sites in the structure's order.", "At Ir1, a coarser mesh of k-points changes the quadrupole splitting by 0.03 mm/s.", "At Ir1 the calculation gives a contact hyperfine field of zero.", "At Ir2 the calculation gives a contact hyperfine field of zero.", "At Ir3 the calculation gives a contact hyperfine field of size 49.4 T.", "By Löwdin's projections in the DFT code, Ir1's d orbitals hold 7.95 electrons, and dxy + dx²−y² − (dxz + dyz)/2 − dz² is −0.05, with z along the axis of Vzz; Ir2's d orbitals hold 7.96 electrons, and dxy + dx²−y² − (dxz + dyz)/2 − dz² is −0.02, with z along the axis of Vzz; Ir3's d orbitals hold 7.94 electrons, and dxy + dx²−y² − (dxz + dyz)/2 − dz² is +0.06, with z along the axis of Vzz. These counts move charge from anions to cations, so they compare only between sites with like neighbours, and to about 0.03 electron. A positive imbalance makes Vzz more positive, but uneven p orbitals, which aren't counted, often outweigh it.", "The isomer shift is against Ir metal, from the density at the nucleus by a straight line that is fitted to the measured shifts of 7 sites. So few sites make the known error itself unsure, and five of them are complex ions, which we calculated in salts of our own choice."]}, "run_times": {"this_property": ["r²SCAN single point with electric field gradients (8 atoms, 3,888 k-points, spin-polarised): 2.3 min on 16 vCPUs (Intel Xeon).", "r²SCAN single point with electric field gradients on a coarser k-mesh as a check (8 atoms, 1,728 k-points, spin-polarised): 4.6 min on 4 vCPUs (Intel Xeon).", "r²SCAN single point (8 atoms, 800 k-points, spin-polarised): 1.9 min on 4 vCPUs (AMD EPYC).", "Together these used 63 vCPU-minutes."]}}